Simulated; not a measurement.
{"formula": "ZrRh3", "space_group": "Pm-3m", "property": "electric field gradients and quadrupole couplings", "method": {"name": "r²SCAN", "program": "dft", "known_error": "In our tests on 74 crystals, 83 quadrupole couplings of various elements lay typically 10% from the measured ones, and within 25% four times in five, though small ones can be far off."}, "notes": ["The gradients are for atoms at rest. Vzz is the tensor's principal value of largest size."], "values": {"sites": {"Zr": {"Vzz_1e21_V_per_m2": 0.0}, "Rh": {"Vzz_1e21_V_per_m2": -4.51, "asymmetry": 0.0, "Vzz_axis": "along ⟨100⟩"}}}, "structure": {"cell": {"a": 3.93}, "sites": [["Zr", "1a", 0, 0, 0], ["Rh", "3c", 0, 0.5, 0.5]], "relaxed_in": "r²SCAN", "starting_structure": "a measured one from the Crystallography Open Database"}, "ground_state": {"method": "r²SCAN", "program": "dft", "energy_above_hull_meV_per_atom": 0, "magnetic_order": "none"}, "notes_on_the_results": {"notes": ["By Löwdin's projections, Rh's d orbitals hold 8.27 electrons, and dxy + dx²−y² − (dxz + dyz)/2 − dz² is +0.07, with z along the axis of Vzz. These counts move charge from anions to cations, so they compare only between sites with like neighbours, and to about 0.03 electron. A positive imbalance makes Vzz more positive, but uneven p orbitals, which aren't counted, often outweigh it."]}, "run_times": {"this_property": ["r²SCAN single point with electric field gradients, 2 runs (4 atoms): 6 s (6,912 k-points) and 24 s (16,000 k-points) on 4 vCPUs.", "r²SCAN single point (4 atoms, 3,456 k-points): 9 s on 4 vCPUs (Intel Xeon).", "Together these used 2.6 vCPU-minutes."]}}